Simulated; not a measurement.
{"formula": "CrAmO6", "space_group": "C2", "property": "Bader charges", "method": {"name": "r²SCAN+rVV10, with Bader's analysis of the density", "program": "our DFT code", "known_error": "In our tests on over 100 crystals, our DFT code's and VASP's mean charges of an element differed by 0.01 e in the median, and by about 0.3 e at most, in perchlorates, where our DFT code's match a calculation with all the electrons."}, "notes": ["Sites are numbered by element in the order of the structure's list, and are given only where an element's atoms differ by 0.05 e or more.", "A Bader charge is not an oxidation state: in a salt it's usually smaller, and in an alloy it also counts how the atoms share the space.", "Our own script averages the atoms' charges, and gives any maximum of the density on a bond between two like atoms of a non-metal or metalloid to those atoms.", "The values leave out spin–orbit coupling.", "The remaining notes are on the crystal's structure and ground state.", "Nearly all the compounds of Am from which the hull is built are copies of like elements' compounds, so a missing competing phase is likelier than usual.", "A partly filled 5f shell has several states in r²SCAN, and a calculation can end in one that is up to 0.1 eV per atom above the lowest, with another gap and another ranking of the magnetic orders. In our tests against measurement, r²SCAN bound trivalent americium too weakly, by about 0.8 eV for each Am atom, and tetravalent by 0.4. So it can make americium divalent where it really isn't.", "r²SCAN puts the filled 5f levels of americium too high and the empty ones too low, so the real gap may be much wider than r²SCAN's, as it was by 1.5 to 2 eV in our tests of three dioxides.", "r²SCAN+rVV10 can choose the wrong magnetic order, or give one to a crystal that really has none."], "caution": "The crystal's structure or ground state is in some doubt; see the notes after the results.", "values": {"mean_charges_e": {"Cr": 2.19, "Am": 2.61, "O": -0.8}, "charges_of_unlike_sites_e": {"O1": -0.82, "O2": -0.89, "O3": -0.69}, "mean_basin_volumes_Å3": {"Cr": 7.2, "Am": 14.5, "O": 14.5}}, "structure": {"cell": {"a": 4.357, "b": 11.697, "c": 4.28, "beta": 94.61}, "sites": [["Cr", "2a", 0, 0, 0], ["Am", "2a", 0, 0.7391, 0], ["O", "4c", 0.2007, 0.9093, 0.2247], ["O", "4c", 0.2291, 0.0806, 0.8044], ["O", "4c", 0.261, 0.7407, 0.7164]], "relaxed_in": "r²SCAN+rVV10", "starting_structure": "a guess, made by putting other elements into another crystal's structure, with its cell estimated from like compounds, by learned potentials and a fit to DFT's volumes"}, "ground_state": {"method": "r²SCAN+rVV10", "program": "our DFT code", "energy_above_hull_meV_per_atom": 93, "magnetic_order": "ferromagnetic"}, "notes_on_the_results": {"notes": ["The remaining notes are on the crystal's structure and ground state.", "The ground state's moments on americium are the spins alone, without the orbital moments that spin–orbit coupling brings. The real moments on americium, and their order, may be quite different, or they may vanish."]}, "run_times": {"this_property": ["Our DFT code, r²SCAN+rVV10 single point with Bader charges (8 atoms, 480 k-points, spin-polarised): 44 s on 16 vCPUs (AMD EPYC)."]}}